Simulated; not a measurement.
{"formula": "Sr2Ir4SnSb3", "space_group": "P-4m2", "property": "orbital make-up of the electronic states", "method": {"name": "r²SCAN, with Löwdin's projections of the states", "program": "our DFT code", "known_error": "In our tests on 61 crystals, our DFT code and VASP agreed within 0.05 eV on a centre and 1 point on a share nine times in ten, but another choice of orbitals often changes a share by 10 to 60% of itself, and typically moves a centre by 0.1 eV, or by 0.3 for an early metal's d and 0.7 for a metal's p."}, "notes": ["Our DFT code projects the states on free atoms' orbitals, made orthogonal by Löwdin's method, and our own script averages over energy, so counts and shares are approximate.", "A shell's centre is the mean energy of the middle 80% of its filled states, over all its element's atoms, and its marks are the means around their 10% and 90% points. Its count includes its share of the bonds, so a formally empty shell has one too.", "Energies are from the Fermi level, and states are counted down to −12 eV, or −17 for Sn 5s, Sn 5p, Sb 5s and Sb 5p. A shell may have gaps between its marks, so its centre is a mean and needn't be a level. Weight in a distant band can pull a mark far out, and the centre too.", "Densities of states are of both spins, and are converged to about 5%, except beside narrow peaks and in dips. Those at the Fermi level are averaged over about 0.1 eV, so beside a steep edge they take in its tail.", "The rest of the states lies in shells that aren't named, such as most elements' outer s, or in no orbital, as between the atoms. Most metals' empty p shells aren't projected on, so their neighbours' counts and shares take in part of that weight.", "The empty d shell of Sr is projected on for the shares, and not for the counts.", "The d shell of Sr is wide enough to take in part of the neighbours' states, so its weight at the Fermi level can be too high.", "These states are calculated without spin–orbit coupling, which would split Ir 5d, Sb 5p and Sn 5p."], "structure": {"cell": {"a": 4.481, "c": 10.921}, "sites": [["Sr", "2g", 0, 0.5, 0.2498], ["Ir", "1a", 0, 0, 0], ["Ir", "1b", 0.5, 0.5, 0], ["Ir", "2g", 0, 0.5, 0.6293], ["Sn", "1c", 0.5, 0.5, 0.5], ["Sb", "1d", 0, 0, 0.5], ["Sb", "2g", 0, 0.5, 0.867]], "relaxed_in": "r²SCAN", "starting_structure": "a calculated one from the Alexandria database"}, "values": {"filled_shells": {"Ir 5d": {"electrons_per_atom": 8.3, "centre_eV": -2.84, "lower_mark_eV": -5.0, "upper_mark_eV": -1.2}, "Sn 5s": {"electrons_per_atom": 1.4, "centre_eV": -8.0, "lower_mark_eV": -10.5, "upper_mark_eV": -3.0}, "Sn 5p": {"electrons_per_atom": 2.8, "centre_eV": -3.67, "lower_mark_eV": null, "upper_mark_eV": -0.6}, "Sb 5s": {"electrons_per_atom": 1.6, "centre_eV": -10.48, "lower_mark_eV": -11.6, "upper_mark_eV": -5.0}, "Sb 5p": {"electrons_per_atom": 3.5, "centre_eV": -4.29, "lower_mark_eV": -6.3, "upper_mark_eV": -1.0}}, "states_at_the_fermi_level_per_eV_per_atom": 0.39, "mean_states_per_eV_per_atom_in_ranges_from_the_fermi_level": {"−1.5 to 0 eV": 0.51, "−0.3 to 0 eV": 0.46, "0 to 0.3 eV": 0.53, "0 to 1.5 eV": 0.44}, "shares_at_the_fermi_level_percent": {"Ir 5d": 46, "Sb 5p": 19, "Sr 4d": 16, "Sn 5p": 9, "Sb 5s": 2, "Sn 5s": 1, "the rest": 8}, "states_at_the_fermi_level_per_eV_per_atom_of_its_element": {"Sr 4d": 0.31, "Ir 5d": 0.44, "Sn 5s": 0.03, "Sn 5p": 0.33, "Sb 5s": 0.022, "Sb 5p": 0.25}}, "ground_state": {"method": "r²SCAN", "program": "our DFT code", "energy_above_hull_meV_per_atom": 16, "magnetic_order": "none"}, "notes_on_the_results": {"notes": ["Part of Sn 5p lies far down, among the s bands, which pull its lower mark down to −8.0 eV, so that isn't given as a value.", "Within 1.5 eV of the Fermi level the density of states, per eV and atom and averaged over about 0.1 eV, is highest (0.69) at +0.30 eV. Within 1.5 eV of the Fermi level it is lowest (0.24) at +1.35 eV."]}, "run_times": {"this_property": ["Our DFT code, r²SCAN single point with density of states, 2 runs (10 atoms, 256 k-points, 1,350-point k-mesh for the density of states): 36 to 45 s each on 16 vCPUs (AMD EPYC).", "Of these, the runs added for the analysis of the shells (methods run: r²SCAN) used 9.6 vCPU-minutes.", "Of these, the runs added for the analysis of the Fermi level (methods run: r²SCAN) used 12 vCPU-minutes.", "A calculation may also rest on runs that weren't added for it."]}}